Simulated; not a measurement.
{"formula": "C32H16CuF12N8Sb2", "space_group": "P-1", "property": "Mössbauer parameters", "of": {"nucleus": "121Sb"}, "method": {"name": "r²SCAN+rVV10", "program": "dft", "known_error": "In our tests its isomer shifts missed 16 measured ones by 0.5 mm/s on average, and its quadrupole couplings missed 83 measured ones of various elements, three of them Sb's, by 10% in the median."}, "notes": ["The parameters are for atoms at rest. Velocities are for the γ ray of 37.13 keV. The coupling is eQVzz, for the ground level's tabulated quadrupole moment Q of −543 mb (Stone, IAEA, INDC(NDS)-0833, 2021).", "The hyperfine field rests on the calculated magnetic order, leaves out its orbital and dipolar parts, and isn't given as a value. At Sb in Pd₂MnSb it was 15% too large (Phys. Rev. C 13, OSTI 7362589).", "The isomer shift is against InSb, from the density at the nucleus by a straight line that is fitted to the measured shifts of 16 sites. In our tests that line put InSb itself at +0.47 mm/s, and not at zero. How well it ranks similar crystals hasn't been tested.", "Spin–orbit coupling is left out, which can move the gradients at and beside Sb. In our tests it moved some heavy elements' by next to nothing, and Bi's in Bi₂Se₃ by over half.", "The gradients are those of the magnetic state, whose order, uneven filling of the orbitals or slight distortion can give a site a gradient or an asymmetry that the structure's symmetry forbids.", "Where the asymmetry is near 1, the signs and Vzz's axis say little.", "The remaining notes are on the crystal's structure and ground state.", "Without a U, r²SCAN+rVV10 can turn an insulating salt or complex with moments into a metal.", "r²SCAN+rVV10 can give a metal moments that are too large, or that the real one lacks, and can choose the wrong order."], "caution": "The crystal's structure or ground state is in some doubt; see the notes after the results.", "values": {"sites": {"Sb": {"isomer_shift_mm_per_s": 9.89, "quadrupole_coupling_mm_per_s": 0.43, "Vzz_1e21_V_per_m2": -0.99, "asymmetry": 0.88, "Vzz_axis": "towards a neighbouring F", "contact_hyperfine_field_T": null}}}, "structure": {"cell": {"a": 7.962, "b": 9.047, "c": 11.083, "alpha": 92.34, "beta": 100.97, "gamma": 96.33}, "sites": [["Cu", "1a", 0, 0, 0], ["Sb", "2i", 0.0072, 0.7197, 0.7011], ["C", "2i", 0.1268, 0.849, 0.2244], ["C", "2i", 0.1611, 0.2217, 0.8562], ["C", "2i", 0.2818, 0.8394, 0.3162], ["C", "2i", 0.3118, 0.7576, 0.419], ["C", "2i", 0.3258, 0.3061, 0.8511], ["C", "2i", 0.3345, 0.9978, 0.169], ["C", "2i", 0.3474, 0.1611, 0.0159], ["C", "2i", 0.3735, 0.4053, 0.7688], ["C", "2i", 0.3371, 0.5664, 0.1055], ["C", "2i", 0.4134, 0.9318, 0.2801], ["C", "2i", 0.3863, 0.1378, 0.5508], ["C", "2i", 0.3866, 0.6687, 0.0233], ["C", "2i", 0.4432, 0.2689, 0.9523], ["C", "2i", 0.4189, 0.0545, 0.6549], ["C", "2i", 0.482, 0.7714, 0.4857], ["C", "2i", 0.4541, 0.5308, 0.2073], ["N", "2i", 0.0228, 0.2265, 0.7704], ["N", "2i", 0.1638, 0.9431, 0.1371], ["N", "2i", 0.1779, 0.1405, 0.9585], ["N", "2i", 0.4223, 0.0957, 0.1125], ["H", "2i", 0.2096, 0.6854, 0.4463], ["H", "2i", 0.2047, 0.5147, 0.0907], ["H", "2i", 0.2818, 0.4325, 0.6899], ["H", "2i", 0.256, 0.1298, 0.4981], ["H", "2i", 0.2961, 0.6975, 0.9445], ["H", "2i", 0.3168, 0.9829, 0.6827], ["H", "2i", 0.4099, 0.4514, 0.2683], ["H", "2i", 0.5114, 0.7107, 0.5678], ["F", "2i", -0.0084, 0.4459, 0.2], ["F", "2i", 0.0124, 0.8941, 0.6122], ["F", "2i", 0.1038, 0.3986, 0.4417], ["F", "2i", 0.1124, 0.8419, 0.8464], ["F", "2i", 0.2123, 0.2468, 0.2666], ["F", "2i", 0.2282, 0.6903, 0.6726]], "relaxed_in": "r²SCAN+rVV10", "starting_structure": "a measured one from the Crystallography Open Database"}, "ground_state": {"method": "r²SCAN+rVV10", "program": "dft", "energy_above_hull_meV_per_atom": 233, "magnetic_order": "ferromagnetic", "kind_of_order_is_decided_in_this_method": false}, "notes_on_the_results": {"notes": ["At Sb the calculation gives a contact hyperfine field of −0.4 T, counted as positive along the crystal's net spin moment.", "By Löwdin's projections, Sb's valence shell holds 0.88 s and 1.47 p electrons, of which the p orbital along the axis of Vzz holds 0.49 electrons, and the two across it 0.49 each on average. These counts move charge from anions to cations, so they compare only between sites with like neighbours, and to about 0.03 electron. In our tests an imbalance of under 0.2 electron followed the gradient poorly. In a few test crystals an s electron was worth about −19 mm/s of shift, and a p electron +1.", "The remaining notes are on the crystal's structure and ground state.", "The crystal's relaxation moved far from the starting structure.", "Its cell's a ends 7% shorter than in the measured structure from which it began. The calculation leaves out thermal and zero-point expansion.", "The magnetic order is undecided, since the lowest states are too close to rank with confidence. The spins lie 8.0 Å or more apart and hardly couple, so they would be paramagnetic at all but the lowest temperatures.", "The ground state's Fermi level lies less than 0.1 eV above a gap of about 0.7 eV, with 1 electron between them for every 71 atoms, and about 0.3 eV below a gap of about 1.1 eV, with 2 holes between them for every 71 atoms."]}, "run_times": {"this_property": ["r²SCAN+rVV10 single point with electric field gradients, 2 runs (71 atoms, spin-polarised): 12 min (80 k-points) and 21 min (144 k-points) on 16 vCPUs (Intel Xeon).", "r²SCAN+rVV10 single point (71 atoms, 140 k-points, spin-polarised): 22 min on 16 vCPUs (Intel Xeon).", "Together these used 14 vCPU-hours."]}}